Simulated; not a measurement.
{"formula": "Ag3PO4", "space_group": "Pmn2_1", "property": "band gap under pressure", "method": {"name": "r²SCAN, from cells of slightly less and more volume with the shape and atoms relaxed, at 0 K", "program": "dft", "known_error": "In our tests of r²SCAN on nine mostly stiff crystals without moments, the gap's dE/d ln V was on average 1.0 eV from the measured one and its dE/dP 7 meV per GPa, though a soft crystal's error per GPa can be many times that."}, "notes": ["The remaining notes are on the crystal's structure and ground state.", "r²SCAN puts Cu's and Ag's filled d levels too high, so such a compound's gap is typically 0.8 to 1.5 eV too narrow, and can close."], "caution": "Some of these results are doubtful; see the notes after them.", "structure": {"cell": {"a": 6.976, "b": 5.809, "c": 5.454}, "sites": [["Ag", "2a", 0, 0.1972, 0], ["Ag", "4b", 0.2304, 0.615, 0.0356], ["P", "2a", 0, 0.8699, 0.5082], ["O", "2a", 0, 0.1296, 0.5685], ["O", "2a", 0, 0.8379, 0.2267], ["O", "4b", 0.1802, 0.7562, 0.6219]], "relaxed_in": "r²SCAN", "starting_structure": "a calculated one from the Alexandria database"}, "values": {"gap_slope_with_pressure_meV_per_GPa": 26.4, "gap_slope_with_log_volume_eV": -1.7, "least_direct_gap_slope_with_log_volume_eV": -0.92, "hydrostatic_bulk_modulus_GPa": 64.5}, "ground_state": {"method": "r²SCAN", "program": "dft", "energy_above_hull_meV_per_atom": 24, "band_gap_eV": 0.69, "magnetic_order": "none"}, "notes_on_the_results": {"notes": ["With 2% less and more volume (steps of 0.02 in ln V), and the shape and atoms relaxed, the pressure changes by +1.37 and −1.21 GPa, which is a bulk modulus of 64.5 GPa. Each 1% of volume changes a by 0.04%, b by 0.34% and c by 0.62%.", "The r²SCAN gap changes by +34 meV when squeezed and by −34 meV when stretched, so dE/d ln V is −1.70 eV and dE/dP is 26.4 meV per GPa.", "The least direct gap changes by +20 meV when squeezed and by −17 meV when stretched, so its dE/d ln V is −0.92 eV and its dE/dP is 14.2 meV per GPa.", "A slope of under 1 eV in the volume is within the method's error, so even its sign is unsure.", "The remaining notes are on the crystal's structure and ground state.", "The crystal lies 24 meV per atom above another structure of this formula, one built by analogy with a form of Ag₃VO₄, in space group C2/c.", "Another structure of this formula, a measured one (COD 1007043) in space group P-43n, lies 12 meV per atom below the crystal."]}, "run_times": {"this_property": ["r²SCAN relaxation in a fixed cell, 8 runs (16 atoms, 200 k-points): from 16 s (1 step) to 34 s (6 steps) on 16 vCPUs, summing to 3.3 min.", "r²SCAN single point with band energies, 3 runs (16 atoms, 96 k-points, bands at 43 k-points): 31 to 33 s each on 4 vCPUs (AMD EPYC), summing to 97 s.", "Together these used 60 vCPU-minutes."]}}